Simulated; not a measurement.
{"formula": "MnPd8Al2", "space_group": "C2/m", "property": "Bader charges", "method": {"name": "r²SCAN, with Bader's analysis of the density", "program": "our DFT code", "known_error": "In our tests on over 100 crystals, our DFT code's and VASP's mean charges of an element differed by 0.01 e in the median, and by about 0.3 e at most, in perchlorates, where our DFT code's match a calculation with all the electrons."}, "notes": ["Sites are numbered by element in the order of the structure's list, and are given only where an element's atoms differ by 0.05 e or more.", "A Bader charge is not an oxidation state: in a salt it's usually smaller, and in an alloy it also counts how the atoms share the space.", "Our own script averages the atoms' charges, and gives any maximum of the density on a bond between two like atoms of a non-metal or metalloid to those atoms.", "Electrons between the atoms, as in an electride, count as an atom's unless the density has a maximum there.", "The remaining notes are on the crystal's structure and ground state.", "r²SCAN can give a metal moments that are too large, or that the real one lacks, and can choose the wrong order."], "structure": {"cell": {"a": 13.531, "b": 4.057, "c": 6.243, "beta": 109.61}, "sites": [["Mn", "2a", 0, 0, 0], ["Pd", "4i", 0.1051, 0, 0.4675], ["Pd", "4i", 0.1777, 0, 0.9301], ["Pd", "4i", 0.3473, 0, 0.7842], ["Pd", "4i", 0.4585, 0, 0.27], ["Al", "4i", 0.2812, 0, 0.3438]], "relaxed_in": "r²SCAN", "starting_structure": "a calculated one from the Alexandria database"}, "values": {"mean_charges_e": {"Mn": 0.95, "Pd": -0.6, "Al": 1.94}, "charges_of_unlike_sites_e": {"Pd1": -0.69, "Pd2": -0.56, "Pd3": -0.75, "Pd4": -0.41}, "mean_basin_volumes_Å3": {"Mn": 11.2, "Pd": 17.3, "Al": 6.0}}, "ground_state": {"method": "r²SCAN", "program": "our DFT code", "energy_above_hull_meV_per_atom": 24, "magnetic_order": "antiferromagnetic"}, "run_times": {"this_property": ["Our DFT code, r²SCAN single point with Bader charges (22 atoms, 288 k-points, spin-polarised): 70 s on 16 vCPUs (AMD EPYC)."]}}